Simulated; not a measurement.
{"formula": "RbCoF3", "space_group": "Pm-3m", "property": "the optical frequencies, with the atoms that move in each", "method": {"name": "lattice dynamics at Γ, starting from the crystal as relaxed in r²SCAN+D4", "program": "our DFT code", "run_in": "r²SCAN+D4", "as_run": ["Our DFT code calculated the vibrations at Γ from displacements in r²SCAN+D4, for the relaxed crystal, in its magnetic order and averaged over that order's domains."], "in_general": "The harmonic frequencies at the zone centre of the primitive cell are calculated in the ground state's own method and magnetic order, for a metal or an insulator. They leave out the longitudinal shift, anharmonicity and the rest of the zone, so they can't show that a crystal is stable. Against 15 or more crystals' measurements, r²SCAN's and HSE06's highest frequency was typically 2 or 3% off, more if soft. Our DFT code gives the force constants, or VASP the forces on displaced atoms, from which our own scripts take them. The scripts impose the crystal's symmetry and the acoustic sum rule, and find the modes."}, "notes": ["Our DFT code calculated the vibrations at Γ from displacements in r²SCAN+D4, for the relaxed crystal, in its magnetic order and averaged over that order's domains."], "structure": {"cell": {"a": 4.103}, "sites": [["Rb", "1a", 0, 0, 0], ["Co", "1b", 0.5, 0.5, 0.5], ["F", "3c", 0, 0.5, 0.5]], "relaxed_in": "r²SCAN+D4", "starting_structure": "a calculated one from the Materials Cloud three-dimensional crystals database, as copied in the data set Massive Atomic Diversity"}, "values": {"lowest_optical_vibration_at_Γ_in_cm⁻¹": 128, "highest_vibration_at_Γ_without_the_longitudinal_shift_in_cm⁻¹": 391}, "notes_on_the_results": {"notes": ["Optical vibrations at Γ in cm⁻¹, each with the element that has the largest share of its kinetic energy: 128 (×3, 56% Rb), 198 (×3, 100% F), 231 (×3, 72% F), 391 (×3, 86% F). In a polar crystal these are the transverse frequencies.", "Each element's frequency in cm⁻¹, if one of its atoms moved in every primitive cell, all in step, with the other atoms held, as a root mean square over sites and directions: Rb 100, Co 202 and F 265. The root mean square of all the frequencies at Γ, with the three acoustic ones as zero, is 229 cm⁻¹."]}, "run_times": {"this_calculation": ["Our DFT code, r²SCAN+D4 finite-difference Γ-point phonons with their ground state (10 atoms, 5×5×5 k-mesh, spin-polarised): 4.2 min on 16 vCPUs (Intel Xeon)."]}}